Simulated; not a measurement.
{"material": "amorphous Si₀.₉Al₀.₁O₁.₁₉N₀.₅₁ on GaN", "family": "amorphous insulators on GaN and silicon carbide", "design": {"channel": "GaN", "host": "Si", "guest": "Al", "share": 0.1, "nitrogen": 0.3}, "what": "one periodic stack of amorphous Si₀.₉Al₀.₁O₁.₁₉N₀.₅₁ and GaN(0001), with two interfaces", "formula": "Al5Ga120H18N147O62Si43", "method": "Quenched from the melt with the learned potential PET-MAD, and partly relaxed in r²SCAN with the channel's inner planes held. The barriers use this stack's line-up, HSE06 edges for the channel, and dielectric-dependent PBE0 edges for the vibrating glass. The channel is two mirrored halves, whose backs are capped with hydrogen and face each other across a gap.", "check_against_measurements": {"summary": "Barriers for holes were compared with 18 photoemission values from three groups, mostly of simple oxides on GaN. A change of insulator within one group's values was 0.63 eV off, against 1.03 eV for predicting no change, but among the metal oxides alone it was hardly better than predicting no change. Barriers for electrons failed the same check (1.6 eV off, no better than no change), and oxynitrides, the interface's own dipole and the other properties are unchecked.", "properties": {"barrier for holes": {"bar": "missed, with an error in a change of 0.63 eV, where 0.5 was allowed and predicting no change gives 1.03", "least_change_taken_as_resolved": "0.65 eV"}}, "failed": {"barrier for electrons": "an error in a change of 1.63 eV, against a bar of 0.50 and 1.60 for predicting no change"}}, "known_limit": "Against 12 measured cases on GaN and SiC, ten of this method's conduction edges were within about 0.8 eV, as often high as low. MgO's was about 3 eV too low, and that of an oxide of Al and Ti 1.5 eV too high. So a change in the barrier for electrons between insulators was no better than predicting none.", "caveats": ["By our own rule, a cell is partly crystallised if its cations' strongest Bragg peak is over half a perfect crystal's. Glassy ones have 0.15 to 0.4 of it, and some lie between.", "The hybrid's gaps of these glasses can miss those of real films by about 2 eV either way. Silica's is 9.9 eV against a measured 8.9 (Afanas'ev and Stesmans, 2000), and MgO's barriers on GaN are 2.3 eV for holes and 0.1 for electrons, against a measured 1.2 and 2.8 (Supardan and colleagues, 2019)."], "against_photoemission": "This very pair wasn't compared. In the check's SiO₂ on GaN, the barrier for holes is within 0.1 eV of the median of 2 series of measurements (whose values span 1.2 eV). Nitrogen moves the valence edge, and this design may miss by another amount.", "quench_ps": 13.8, "partly_crystallised": false, "strongest_bragg_peak_of_the_cations": 0.187, "barriers_ev": {"electrons": 3.261, "holes": 0.692}, "r2scan_gap_at_one_k_point_ev": 0.693, "largest_force_left_ev_angstrom": 0.058, "structure_from_learned_potential": {"lattice_angstrom": [[9.567, 5.524, 0.0], [-9.567, 5.524, 0.0], [0.0, 0.0, 47.195]], "sites_fractional": [["Ga", 0.0114, 0.51, 0.5962], ["Ga", 0.1626, 0.8344, 0.5937], ["Ga", 0.9987, 0.9969, 0.5953], ["Ga", 0.1674, 0.3356, 0.5883], ["Ga", 0.3404, 0.6812, 0.5958], ["Ga", 0.3303, 0.165, 0.5961], ["Ga", 0.4961, 0.4996, 0.5941], ["Ga", 0.6682, 0.8255, 0.5967], ["Ga", 0.496, 0.9955, 0.5915], ["Ga", 0.6624, 0.3358, 0.5943], ["Ga", 0.8333, 0.6613, 0.5938], ["Ga", 0.8268, 0.1577, 0.5948], ["N", 0.1716, 0.6729, 0.5796], ["N", 0.3329, 0.0006, 0.5804], ["N", 0.1668, 0.1677, 0.5809], ["N", 0.3314, 0.5072, 0.5811], ["N", 0.5097, 0.8383, 0.5799], ["N", 0.4956, 0.3311, 0.5813], ["N", 0.6665, 0.6604, 0.5803], ["N", 0.8329, 0.9945, 0.5814], ["N", 0.6629, 0.1683, 0.5821], ["N", 0.8359, 0.4928, 0.5813], ["N", 0.9954, 0.8307, 0.5801], ["N", 0.996, 0.3314, 0.5831], ["Ga", 0.1677, 0.6678, 0.5393], ["Ga", 0.3328, 0.9996, 0.5391], ["Ga", 0.1666, 0.165, 0.539], ["Ga", 0.3348, 0.5031, 0.539], ["Ga", 0.5016, 0.8334, 0.5391], ["Ga", 0.4992, 0.3328, 0.5396], ["Ga", 0.6672, 0.6666, 0.5395], ["Ga", 0.8329, 0.9979, 0.5401], ["Ga", 0.6663, 0.1673, 0.5395], ["Ga", 0.8341, 0.4993, 0.5397], ["Ga", 0.9992, 0.8327, 0.5393], ["Ga", 0.9979, 0.3336, 0.5396], ["N", 0.0, 0.5, 0.5259], ["N", 0.1667, 0.8333, 0.5259], ["N", 0.0, 0.0, 0.5259], ["N", 0.1667, 0.3333, 0.5259], ["N", 0.3333, 0.6667, 0.5259], ["N", 0.3333, 0.1667, 0.5259], ["N", 0.5, 0.5, 0.5259], ["N", 0.6667, 0.8333, 0.5259], ["N", 0.5, 0.0, 0.5259], ["N", 0.6667, 0.3333, 0.5259], ["N", 0.8333, 0.6667, 0.5259], ["N", 0.8333, 0.1667, 0.5259], ["Ga", 0.0, 0.5, 0.4844], ["Ga", 0.1667, 0.8333, 0.4844], ["Ga", 0.0, 0.0, 0.4844], ["Ga", 0.1667, 0.3333, 0.4844], ["Ga", 0.3333, 0.6667, 0.4844], ["Ga", 0.3333, 0.1667, 0.4844], ["Ga", 0.5, 0.5, 0.4844], ["Ga", 0.6667, 0.8333, 0.4844], ["Ga", 0.5, 0.0, 0.4844], ["Ga", 0.6667, 0.3333, 0.4844], ["Ga", 0.8333, 0.6667, 0.4844], ["Ga", 0.8333, 0.1667, 0.4844], ["N", 0.1667, 0.6667, 0.4709], ["N", 0.3333, 1.0, 0.4709], ["N", 0.1667, 0.1667, 0.4709], ["N", 0.3333, 0.5, 0.4709], ["N", 0.5, 0.8333, 0.4709], ["N", 0.5, 0.3333, 0.4709], ["N", 0.6667, 0.6667, 0.4709], ["N", 0.8333, 1.0, 0.4709], ["N", 0.6667, 0.1667, 0.4709], ["N", 0.8333, 0.5, 0.4709], ["N", 0.0, 0.8333, 0.4709], ["N", 1.0, 0.3333, 0.4709], ["Ga", 0.1667, 0.6667, 0.4294], ["Ga", 0.3333, 1.0, 0.4294], ["Ga", 0.1667, 0.1667, 0.4294], ["Ga", 0.3333, 0.5, 0.4294], ["Ga", 0.5, 0.8333, 0.4294], ["Ga", 0.5, 0.3333, 0.4294], ["Ga", 0.6667, 0.6667, 0.4294], ["Ga", 0.8333, 1.0, 0.4294], ["Ga", 0.6667, 0.1667, 0.4294], ["Ga", 0.8333, 0.5, 0.4294], ["Ga", 0.0, 0.8333, 0.4294], ["Ga", 1.0, 0.3333, 0.4294], ["N", 0.0, 0.5, 0.4158], ["N", 0.1667, 0.8333, 0.4158], ["N", 0.0, 0.0, 0.4158], ["N", 0.1667, 0.3333, 0.4158], ["N", 0.3333, 0.6667, 0.4158], ["N", 0.3333, 0.1667, 0.4158], ["N", 0.5, 0.5, 0.4158], ["N", 0.6667, 0.8333, 0.4158], ["N", 0.5, 0.0, 0.4158], ["N", 0.6667, 0.3333, 0.4158], ["N", 0.8333, 0.6667, 0.4158], ["N", 0.8333, 0.1667, 0.4158], ["Ga", 0.0, 0.5, 0.3744], ["Ga", 0.1667, 0.8333, 0.3744], ["Ga", 0.0, 0.0, 0.3744], ["Ga", 0.1667, 0.3333, 0.3744], ["Ga", 0.3333, 0.6667, 0.3744], ["Ga", 0.3333, 0.1667, 0.3744], ["Ga", 0.5, 0.5, 0.3744], ["Ga", 0.6667, 0.8333, 0.3744], ["Ga", 0.5, 0.0, 0.3744], ["Ga", 0.6667, 0.3333, 0.3744], ["Ga", 0.8333, 0.6667, 0.3744], ["Ga", 0.8333, 0.1667, 0.3744], ["N", 0.1667, 0.6667, 0.3608], ["N", 0.3333, 1.0, 0.3608], ["N", 0.1667, 0.1667, 0.3608], ["N", 0.3333, 0.5, 0.3608], ["N", 0.5, 0.8333, 0.3608], ["N", 0.5, 0.3333, 0.3608], ["N", 0.6667, 0.6667, 0.3608], ["N", 0.8333, 1.0, 0.3608], ["N", 0.6667, 0.1667, 0.3608], ["N", 0.8333, 0.5, 0.3608], ["N", 0.0, 0.8333, 0.3608], ["N", 1.0, 0.3333, 0.3608], ["H", 0.3333, 1.0, 0.3392], ["H", 0.1667, 0.1667, 0.3392], ["H", 0.3333, 0.5, 0.3392], ["H", 0.5, 0.8333, 0.3392], ["H", 0.6667, 0.6667, 0.3392], ["H", 0.6667, 0.1667, 0.3392], ["H", 0.8333, 0.5, 0.3392], ["H", 0.0, 0.8333, 0.3392], ["H", 1.0, 0.3333, 0.3392], ["Ga", 0.9946, 0.5026, 0.9997], ["Ga", 0.1614, 0.8394, 0.0006], ["Ga", 0.9896, 0.0033, 0.9973], ["Ga", 0.1631, 0.3327, 0.0042], ["Ga", 0.3265, 0.6651, 0.9993], ["Ga", 0.3414, 0.1676, 0.9967], ["Ga", 0.4979, 0.4995, 0.0005], ["Ga", 0.6654, 0.8434, 0.0002], ["Ga", 0.4879, 0.9918, 0.9978], ["Ga", 0.6696, 0.3286, 0.001], ["Ga", 0.8293, 0.6696, 0.0042], ["Ga", 0.8144, 0.1604, 0.0002], ["N", 0.1616, 0.6682, 0.0133], ["N", 0.3276, 0.002, 0.0142], ["N", 0.1666, 0.1654, 0.0104], ["N", 0.3309, 0.4978, 0.0142], ["N", 0.4934, 0.828, 0.0129], ["N", 0.5051, 0.3379, 0.0134], ["N", 0.6612, 0.6704, 0.013], ["N", 0.8321, 0.0024, 0.0157], ["N", 0.6494, 0.1571, 0.015], ["N", 0.8311, 0.503, 0.0145], ["N", 0.9933, 0.8396, 0.014], ["N", 0.9939, 0.3319, 0.012], ["Ga", 0.1664, 0.6673, 0.0547], ["Ga", 0.3337, 0.001, 0.0547], ["Ga", 0.167, 0.1645, 0.0541], ["Ga", 0.3341, 0.5008, 0.0557], ["Ga", 0.4995, 0.8335, 0.0545], ["Ga", 0.5006, 0.3333, 0.0547], ["Ga", 0.6654, 0.6676, 0.0552], ["Ga", 0.8338, 0.9999, 0.0557], ["Ga", 0.6635, 0.1645, 0.0554], ["Ga", 0.833, 0.4997, 0.0558], ["Ga", 0.0002, 0.8355, 0.0552], ["Ga", 0.9981, 0.3328, 0.055], ["N", 0.0, 0.5, 0.0686], ["N", 0.1667, 0.8333, 0.0686], ["N", 0.0, 0.0, 0.0686], ["N", 0.1667, 0.3333, 0.0686], ["N", 0.3333, 0.6667, 0.0686], ["N", 0.3333, 0.1667, 0.0686], ["N", 0.5, 0.5, 0.0686], ["N", 0.6667, 0.8333, 0.0686], ["N", 0.5, 0.0, 0.0686], ["N", 0.6667, 0.3333, 0.0686], ["N", 0.8333, 0.6667, 0.0686], ["N", 0.8333, 0.1667, 0.0686], ["Ga", 0.0, 0.5, 0.1101], ["Ga", 0.1667, 0.8333, 0.1101], ["Ga", 0.0, 0.0, 0.1101], ["Ga", 0.1667, 0.3333, 0.1101], ["Ga", 0.3333, 0.6667, 0.1101], ["Ga", 0.3333, 0.1667, 0.1101], ["Ga", 0.5, 0.5, 0.1101], ["Ga", 0.6667, 0.8333, 0.1101], ["Ga", 0.5, 0.0, 0.1101], ["Ga", 0.6667, 0.3333, 0.1101], ["Ga", 0.8333, 0.6667, 0.1101], ["Ga", 0.8333, 0.1667, 0.1101], ["N", 0.1667, 0.6667, 0.1236], ["N", 0.3333, 1.0, 0.1236], ["N", 0.1667, 0.1667, 0.1236], ["N", 0.3333, 0.5, 0.1236], ["N", 0.5, 0.8333, 0.1236], ["N", 0.5, 0.3333, 0.1236], ["N", 0.6667, 0.6667, 0.1236], ["N", 0.8333, 1.0, 0.1236], ["N", 0.6667, 0.1667, 0.1236], ["N", 0.8333, 0.5, 0.1236], ["N", 0.0, 0.8333, 0.1236], ["N", 1.0, 0.3333, 0.1236], ["Ga", 0.1667, 0.6667, 0.1651], ["Ga", 0.3333, 1.0, 0.1651], ["Ga", 0.1667, 0.1667, 0.1651], ["Ga", 0.3333, 0.5, 0.1651], ["Ga", 0.5, 0.8333, 0.1651], ["Ga", 0.5, 0.3333, 0.1651], ["Ga", 0.6667, 0.6667, 0.1651], ["Ga", 0.8333, 1.0, 0.1651], ["Ga", 0.6667, 0.1667, 0.1651], ["Ga", 0.8333, 0.5, 0.1651], ["Ga", 0.0, 0.8333, 0.1651], ["Ga", 1.0, 0.3333, 0.1651], ["N", 0.0, 0.5, 0.1787], ["N", 0.1667, 0.8333, 0.1787], ["N", 0.0, 0.0, 0.1787], ["N", 0.1667, 0.3333, 0.1787], ["N", 0.3333, 0.6667, 0.1787], ["N", 0.3333, 0.1667, 0.1787], ["N", 0.5, 0.5, 0.1787], ["N", 0.6667, 0.8333, 0.1787], ["N", 0.5, 0.0, 0.1787], ["N", 0.6667, 0.3333, 0.1787], ["N", 0.8333, 0.6667, 0.1787], ["N", 0.8333, 0.1667, 0.1787], ["Ga", 0.0, 0.5, 0.2201], ["Ga", 0.1667, 0.8333, 0.2201], ["Ga", 0.0, 0.0, 0.2201], ["Ga", 0.1667, 0.3333, 0.2201], ["Ga", 0.3333, 0.6667, 0.2201], ["Ga", 0.3333, 0.1667, 0.2201], ["Ga", 0.5, 0.5, 0.2201], ["Ga", 0.6667, 0.8333, 0.2201], ["Ga", 0.5, 0.0, 0.2201], ["Ga", 0.6667, 0.3333, 0.2201], ["Ga", 0.8333, 0.6667, 0.2201], ["Ga", 0.8333, 0.1667, 0.2201], ["N", 0.1667, 0.6667, 0.2337], ["N", 0.3333, 1.0, 0.2337], ["N", 0.1667, 0.1667, 0.2337], ["N", 0.3333, 0.5, 0.2337], ["N", 0.5, 0.8333, 0.2337], ["N", 0.5, 0.3333, 0.2337], ["N", 0.6667, 0.6667, 0.2337], ["N", 0.8333, 1.0, 0.2337], ["N", 0.6667, 0.1667, 0.2337], ["N", 0.8333, 0.5, 0.2337], ["N", 0.0, 0.8333, 0.2337], ["N", 1.0, 0.3333, 0.2337], ["H", 0.3333, 1.0, 0.2553], ["H", 0.1667, 0.1667, 0.2553], ["H", 0.3333, 0.5, 0.2553], ["H", 0.5, 0.8333, 0.2553], ["H", 0.6667, 0.6667, 0.2553], ["H", 0.6667, 0.1667, 0.2553], ["H", 0.8333, 0.5, 0.2553], ["H", 0.0, 0.8333, 0.2553], ["H", 1.0, 0.3333, 0.2553], ["O", 0.6365, 0.2474, 0.8371], ["N", 0.0049, 0.5463, 0.9539], ["O", 0.949, 0.0783, 0.8045], ["Si", 0.1077, 0.3166, 0.9216], ["O", 0.8327, 0.3648, 0.7238], ["N", 0.164, 0.2382, 0.6868], ["O", 0.4237, 0.6077, 0.9115], ["Si", 0.4735, 0.1972, 0.6532], ["N", 0.8497, 0.9802, 0.8578], ["Si", 0.7662, 0.4113, 0.8417], ["O", 0.7611, 0.7626, 0.8231], ["Si", 0.8469, 0.0822, 0.8296], ["Al", 0.674, 0.6487, 0.9454], ["O", 0.8838, 0.8928, 0.9078], ["O", 0.5259, 0.9233, 0.7643], ["N", 0.3192, 0.1314, 0.6356], ["Al", 0.6155, 0.589, 0.8272], ["N", 0.5571, 0.1341, 0.8889], ["O", 0.3459, 0.7242, 0.8729], ["Si", 0.864, 0.7435, 0.8977], ["N", 0.3353, 0.7079, 0.7253], ["Si", 0.1757, 0.3739, 0.7017], ["Si", 0.195, 0.7142, 0.6445], ["O", 0.1389, 0.9769, 0.6837], ["O", 0.8893, 0.7462, 0.8649], ["O", 0.6938, 0.0204, 0.8138], ["Si", 0.0694, 0.5902, 0.8165], ["N", 0.6187, 0.7623, 0.6337], ["Si", 0.0978, 0.7541, 0.761], ["Si", 0.8186, 0.5608, 0.787], ["N", 0.0768, 0.4528, 0.6991], ["O", 0.4531, 0.959, 0.8436], ["O", 0.9343, 0.2351, 0.843], ["N", 0.4993, 0.3278, 0.9125], ["O", 0.8464, 0.4754, 0.6742], ["O", 0.7228, 0.5106, 0.8174], ["Si", 0.3846, 0.8583, 0.7453], ["Si", 0.2192, 0.0953, 0.829], ["Al", 0.0906, 0.2809, 0.8602], ["Si", 0.4119, 0.6116, 0.7358], ["Si", 0.4719, 0.1566, 0.9213], ["O", 0.6824, 0.8056, 0.9556], ["O", 0.6783, 0.4875, 0.7256], ["N", 0.1203, 0.8374, 0.9614], ["O", 0.5691, 0.2223, 0.7391], ["Al", 0.0243, 0.8298, 0.7148], ["N", 0.2634, 0.3506, 0.9372], ["Si", 0.4093, 0.3328, 0.942], ["Si", 0.3628, 0.4182, 0.8457], ["O", 0.9991, 0.3002, 0.948], ["Si", 0.9815, 0.6934, 0.9485], ["N", 0.3638, 0.7646, 0.6329], ["N", 0.4252, 0.5059, 0.8149], ["O", 0.4175, 0.7418, 0.8179], ["N", 0.2509, 0.4493, 0.8642], ["O", 0.2219, 0.243, 0.8405], ["Si", 0.8861, 0.0331, 0.8928], ["Si", 0.1708, 0.6403, 0.7086], ["Al", 0.1691, 0.0725, 0.7615], ["O", 0.9627, 0.7026, 0.9149], ["N", 0.4061, 0.2024, 0.9594], ["O", 0.04, 0.1142, 0.7526], ["O", 0.5972, 0.9394, 0.6713], ["Si", 0.1589, 0.9818, 0.6464], ["N", 0.4214, 0.1923, 0.6872], ["Si", 0.2458, 0.154, 0.6967], ["N", 0.1534, 0.8355, 0.6337], ["Si", 0.9048, 0.0667, 0.7709], ["N", 0.9997, 0.649, 0.7883], ["O", 0.4009, 0.9741, 0.7223], ["O", 0.5903, 0.1368, 0.939], ["Si", 0.7164, 0.6462, 0.7346], ["O", 0.3178, 0.0126, 0.919], ["Si", 0.5056, 0.793, 0.6535], ["O", 0.7072, 0.0296, 0.9715], ["O", 0.7641, 0.6491, 0.7682], ["Si", 0.3666, 0.5304, 0.9424], ["Si", 0.2735, 0.8903, 0.9424], ["Si", 0.8905, 0.3765, 0.6924], ["O", 0.0347, 1.0, 0.633], ["O", 0.7942, 0.3197, 0.9725], ["O", 0.2386, 0.1003, 0.7953], ["O", 0.735, 0.4486, 0.8741], ["O", 0.7788, 0.0992, 0.6309], ["O", 0.1743, 0.5312, 0.804], ["Si", 0.1708, 0.5991, 0.9383], ["Si", 0.5518, 0.6057, 0.6524], ["O", 0.1857, 0.7355, 0.8332], ["Si", 0.5032, 0.117, 0.8542], ["O", 0.7605, 0.9101, 0.7692], ["O", 0.575, 0.6572, 0.7306], ["O", 0.3899, 0.9081, 0.9651], ["O", 0.0658, 0.9584, 0.8365], ["Si", 0.8939, 0.3657, 0.9451], ["N", 0.9298, 0.4762, 0.8338], ["N", 0.0376, 0.1928, 0.8956], ["O", 0.2321, 0.7499, 0.9236], ["O", 0.1976, 0.7167, 0.6784], ["O", 0.937, 0.0195, 0.96], ["O", 0.8189, 0.3118, 0.9148], ["O", 0.6508, 0.5634, 0.6709], ["N", 0.5018, 0.5105, 0.9578], ["O", 0.6183, 0.3507, 0.6393], ["O", 0.3567, 0.1197, 0.847], ["Si", 0.6892, 0.0959, 0.6576], ["O", 0.8263, 0.6562, 0.9622], ["O", 0.7576, 0.4094, 0.7723], ["O", 0.7995, 0.2199, 0.6786], ["N", 0.151, 0.4894, 0.911], ["O", 0.0707, 0.8868, 0.7527], ["O", 0.8452, 0.7622, 0.7158], ["O", 0.8272, 0.6137, 0.6308], ["O", 0.5542, 0.1093, 0.6461], ["Si", 0.2953, 0.5758, 0.8882], ["O", 0.2631, 0.8241, 0.7689], ["Si", 0.3482, 0.7932, 0.8421], ["Si", 0.7413, 0.5044, 0.6549], ["Si", 0.6753, 0.9918, 0.7791], ["Si", 0.4289, 0.1333, 0.7211], ["O", 0.4611, 0.6515, 0.6736], ["N", 0.7603, 0.0367, 0.915], ["Si", 0.6023, 0.4516, 0.8881], ["Si", 0.7089, 0.3722, 0.74], ["O", 0.8073, 0.1417, 0.7666], ["O", 0.308, 0.4583, 0.7221], ["Si", 0.686, 0.1464, 0.9115], ["O", 0.4567, 0.4749, 0.6319], ["O", 0.3931, 0.6115, 0.7693], ["N", 0.2829, 0.1365, 0.7311], ["O", 0.6995, 0.6162, 0.9082], ["N", 0.5241, 0.4793, 0.8606], ["Si", 0.8945, 0.8637, 0.8428], ["N", 0.0724, 0.6952, 0.7263], ["Si", 0.7813, 0.9782, 0.9485], ["O", 0.0861, 0.5569, 0.6323], ["N", 0.2857, 0.5964, 0.9619], ["Si", 0.3442, 0.5912, 0.8017]]}, "structure_after_r2scan": {"lattice_angstrom": [[9.567, 5.524, 0.0], [-9.567, 5.524, 0.0], [0.0, 0.0, 47.195]], "sites_fractional": [["Ga", 0.0152, 0.51, 0.5964], ["Ga", 0.1648, 0.8336, 0.5941], ["Ga", 0.0024, 0.9969, 0.5958], ["Ga", 0.1696, 0.3349, 0.5892], ["Ga", 0.3433, 0.6804, 0.5958], ["Ga", 0.3342, 0.1642, 0.5962], ["Ga", 0.4987, 0.498, 0.5941], ["Ga", 0.6708, 0.8237, 0.5964], ["Ga", 0.4966, 0.9926, 0.5923], ["Ga", 0.6657, 0.3351, 0.5949], ["Ga", 0.836, 0.6605, 0.5939], ["Ga", 0.829, 0.1569, 0.5951], ["N", 0.1747, 0.673, 0.5796], ["N", 0.3347, 0.9993, 0.5804], ["N", 0.1701, 0.1678, 0.5811], ["N", 0.3338, 0.5061, 0.5813], ["N", 0.5123, 0.8373, 0.5797], ["N", 0.4989, 0.3304, 0.5812], ["N", 0.669, 0.6586, 0.5802], ["N", 0.8361, 0.9944, 0.5816], ["N", 0.6643, 0.1662, 0.5824], ["N", 0.839, 0.4923, 0.5814], ["N", 0.9976, 0.8302, 0.5803], ["N", 0.9983, 0.331, 0.5831], ["Ga", 0.168, 0.668, 0.5394], ["Ga", 0.3331, 0.9995, 0.5393], ["Ga", 0.167, 0.1652, 0.5393], ["Ga", 0.3348, 0.5029, 0.5393], ["Ga", 0.5019, 0.8335, 0.5391], ["Ga", 0.4996, 0.3326, 0.5398], ["Ga", 0.6675, 0.6663, 0.5396], ["Ga", 0.8333, 0.9978, 0.5403], ["Ga", 0.6661, 0.167, 0.5399], ["Ga", 0.8343, 0.4991, 0.5399], ["Ga", 0.9994, 0.8327, 0.5395], ["Ga", 0.9983, 0.3336, 0.5399], ["N", 0.0, 0.5, 0.5259], ["N", 0.1667, 0.8333, 0.5259], ["N", 0.0, 0.0, 0.5259], ["N", 0.1667, 0.3333, 0.5259], ["N", 0.3333, 0.6667, 0.5259], ["N", 0.3333, 0.1667, 0.5259], ["N", 0.5, 0.5, 0.5259], ["N", 0.6667, 0.8333, 0.5259], ["N", 0.5, 0.0, 0.5259], ["N", 0.6667, 0.3333, 0.5259], ["N", 0.8333, 0.6667, 0.5259], ["N", 0.8333, 0.1667, 0.5259], ["Ga", 0.0, 0.5, 0.4844], ["Ga", 0.1667, 0.8333, 0.4844], ["Ga", 0.0, 0.0, 0.4844], ["Ga", 0.1667, 0.3333, 0.4844], ["Ga", 0.3333, 0.6667, 0.4844], ["Ga", 0.3333, 0.1667, 0.4844], ["Ga", 0.5, 0.5, 0.4844], ["Ga", 0.6667, 0.8333, 0.4844], ["Ga", 0.5, 0.0, 0.4844], ["Ga", 0.6667, 0.3333, 0.4844], ["Ga", 0.8333, 0.6667, 0.4844], ["Ga", 0.8333, 0.1667, 0.4844], ["N", 0.1667, 0.6667, 0.4709], ["N", 0.3333, 1.0, 0.4709], ["N", 0.1667, 0.1667, 0.4709], ["N", 0.3333, 0.5, 0.4709], ["N", 0.5, 0.8333, 0.4709], ["N", 0.5, 0.3333, 0.4709], ["N", 0.6667, 0.6667, 0.4709], ["N", 0.8333, 1.0, 0.4709], ["N", 0.6667, 0.1667, 0.4709], ["N", 0.8333, 0.5, 0.4709], ["N", 0.0, 0.8333, 0.4709], ["N", 1.0, 0.3333, 0.4709], ["Ga", 0.1667, 0.6667, 0.4294], ["Ga", 0.3333, 1.0, 0.4294], ["Ga", 0.1667, 0.1667, 0.4294], ["Ga", 0.3333, 0.5, 0.4294], ["Ga", 0.5, 0.8333, 0.4294], ["Ga", 0.5, 0.3333, 0.4294], ["Ga", 0.6667, 0.6667, 0.4294], ["Ga", 0.8333, 1.0, 0.4294], ["Ga", 0.6667, 0.1667, 0.4294], ["Ga", 0.8333, 0.5, 0.4294], ["Ga", 0.0, 0.8333, 0.4294], ["Ga", 1.0, 0.3333, 0.4294], ["N", 0.0, 0.5, 0.4158], ["N", 0.1667, 0.8333, 0.4158], ["N", 0.0, 0.0, 0.4158], ["N", 0.1667, 0.3333, 0.4158], ["N", 0.3333, 0.6667, 0.4158], ["N", 0.3333, 0.1667, 0.4158], ["N", 0.5, 0.5, 0.4158], ["N", 0.6667, 0.8333, 0.4158], ["N", 0.5, 0.0, 0.4158], ["N", 0.6667, 0.3333, 0.4158], ["N", 0.8333, 0.6667, 0.4158], ["N", 0.8333, 0.1667, 0.4158], ["Ga", 0.0, 0.5, 0.3744], ["Ga", 0.1667, 0.8333, 0.3744], ["Ga", 0.0, 0.0, 0.3744], ["Ga", 0.1667, 0.3333, 0.3744], ["Ga", 0.3333, 0.6667, 0.3744], ["Ga", 0.3333, 0.1667, 0.3744], ["Ga", 0.5, 0.5, 0.3744], ["Ga", 0.6667, 0.8333, 0.3744], ["Ga", 0.5, 0.0, 0.3744], ["Ga", 0.6667, 0.3333, 0.3744], ["Ga", 0.8333, 0.6667, 0.3744], ["Ga", 0.8333, 0.1667, 0.3744], ["N", 0.1667, 0.6667, 0.3608], ["N", 0.3333, 1.0, 0.3608], ["N", 0.1667, 0.1667, 0.3608], ["N", 0.3333, 0.5, 0.3608], ["N", 0.5, 0.8333, 0.3608], ["N", 0.5, 0.3333, 0.3608], ["N", 0.6667, 0.6667, 0.3608], ["N", 0.8333, 1.0, 0.3608], ["N", 0.6667, 0.1667, 0.3608], ["N", 0.8333, 0.5, 0.3608], ["N", 0.0, 0.8333, 0.3608], ["N", 1.0, 0.3333, 0.3608], ["H", 0.3333, 1.0, 0.3392], ["H", 0.1667, 0.1667, 0.3392], ["H", 0.3333, 0.5, 0.3392], ["H", 0.5, 0.8333, 0.3392], ["H", 0.6667, 0.6667, 0.3392], ["H", 0.6667, 0.1667, 0.3392], ["H", 0.8333, 0.5, 0.3392], ["H", 0.0, 0.8333, 0.3392], ["H", 1.0, 0.3333, 0.3392], ["Ga", 0.9952, 0.5023, 0.9994], ["Ga", 0.1632, 0.8404, 0.0003], ["Ga", 0.9916, 0.0045, 0.9974], ["Ga", 0.1646, 0.334, 0.0033], ["Ga", 0.3283, 0.666, 0.9991], ["Ga", 0.3435, 0.1698, 0.9968], ["Ga", 0.5003, 0.5015, 0.0002], ["Ga", 0.6679, 0.8465, 0.9997], ["Ga", 0.4892, 0.9928, 0.9977], ["Ga", 0.6693, 0.3286, 0.0002], ["Ga", 0.831, 0.6705, 0.0037], ["Ga", 0.8161, 0.1621, 0.9997], ["N", 0.1627, 0.6685, 0.0131], ["N", 0.3291, 0.0028, 0.0141], ["N", 0.1681, 0.1669, 0.0106], ["N", 0.3326, 0.4986, 0.014], ["N", 0.4955, 0.8295, 0.0129], ["N", 0.5069, 0.3402, 0.0136], ["N", 0.6638, 0.6726, 0.0129], ["N", 0.8342, 0.0041, 0.0157], ["N", 0.651, 0.1583, 0.0147], ["N", 0.8319, 0.5035, 0.0142], ["N", 0.9948, 0.84, 0.0138], ["N", 0.9959, 0.333, 0.0122], ["Ga", 0.1665, 0.6674, 0.0545], ["Ga", 0.3337, 0.001, 0.0546], ["Ga", 0.1671, 0.1649, 0.0539], ["Ga", 0.3341, 0.5006, 0.0554], ["Ga", 0.4998, 0.8336, 0.0544], ["Ga", 0.5009, 0.3338, 0.0546], ["Ga", 0.6657, 0.6679, 0.0549], ["Ga", 0.8339, 0.0001, 0.0555], ["Ga", 0.6636, 0.1646, 0.0552], ["Ga", 0.833, 0.4997, 0.0554], ["Ga", 0.0002, 0.8355, 0.055], ["Ga", 0.9984, 0.3329, 0.0548], ["N", 0.0, 0.5, 0.0686], ["N", 0.1667, 0.8333, 0.0686], ["N", 0.0, 0.0, 0.0686], ["N", 0.1667, 0.3333, 0.0686], ["N", 0.3333, 0.6667, 0.0686], ["N", 0.3333, 0.1667, 0.0686], ["N", 0.5, 0.5, 0.0686], ["N", 0.6667, 0.8333, 0.0686], ["N", 0.5, 0.0, 0.0686], ["N", 0.6667, 0.3333, 0.0686], ["N", 0.8333, 0.6667, 0.0686], ["N", 0.8333, 0.1667, 0.0686], ["Ga", 0.0, 0.5, 0.1101], ["Ga", 0.1667, 0.8333, 0.1101], ["Ga", 0.0, 0.0, 0.1101], ["Ga", 0.1667, 0.3333, 0.1101], ["Ga", 0.3333, 0.6667, 0.1101], ["Ga", 0.3333, 0.1667, 0.1101], ["Ga", 0.5, 0.5, 0.1101], ["Ga", 0.6667, 0.8333, 0.1101], ["Ga", 0.5, 0.0, 0.1101], ["Ga", 0.6667, 0.3333, 0.1101], ["Ga", 0.8333, 0.6667, 0.1101], ["Ga", 0.8333, 0.1667, 0.1101], ["N", 0.1667, 0.6667, 0.1236], ["N", 0.3333, 1.0, 0.1236], ["N", 0.1667, 0.1667, 0.1236], ["N", 0.3333, 0.5, 0.1236], ["N", 0.5, 0.8333, 0.1236], ["N", 0.5, 0.3333, 0.1236], ["N", 0.6667, 0.6667, 0.1236], ["N", 0.8333, 1.0, 0.1236], ["N", 0.6667, 0.1667, 0.1236], ["N", 0.8333, 0.5, 0.1236], ["N", 0.0, 0.8333, 0.1236], ["N", 1.0, 0.3333, 0.1236], ["Ga", 0.1667, 0.6667, 0.1651], ["Ga", 0.3333, 1.0, 0.1651], ["Ga", 0.1667, 0.1667, 0.1651], ["Ga", 0.3333, 0.5, 0.1651], ["Ga", 0.5, 0.8333, 0.1651], ["Ga", 0.5, 0.3333, 0.1651], ["Ga", 0.6667, 0.6667, 0.1651], ["Ga", 0.8333, 1.0, 0.1651], ["Ga", 0.6667, 0.1667, 0.1651], ["Ga", 0.8333, 0.5, 0.1651], ["Ga", 0.0, 0.8333, 0.1651], ["Ga", 1.0, 0.3333, 0.1651], ["N", 0.0, 0.5, 0.1787], ["N", 0.1667, 0.8333, 0.1787], ["N", 0.0, 0.0, 0.1787], ["N", 0.1667, 0.3333, 0.1787], ["N", 0.3333, 0.6667, 0.1787], ["N", 0.3333, 0.1667, 0.1787], ["N", 0.5, 0.5, 0.1787], ["N", 0.6667, 0.8333, 0.1787], ["N", 0.5, 0.0, 0.1787], ["N", 0.6667, 0.3333, 0.1787], ["N", 0.8333, 0.6667, 0.1787], ["N", 0.8333, 0.1667, 0.1787], ["Ga", 0.0, 0.5, 0.2201], ["Ga", 0.1667, 0.8333, 0.2201], ["Ga", 0.0, 0.0, 0.2201], ["Ga", 0.1667, 0.3333, 0.2201], ["Ga", 0.3333, 0.6667, 0.2201], ["Ga", 0.3333, 0.1667, 0.2201], ["Ga", 0.5, 0.5, 0.2201], ["Ga", 0.6667, 0.8333, 0.2201], ["Ga", 0.5, 0.0, 0.2201], ["Ga", 0.6667, 0.3333, 0.2201], ["Ga", 0.8333, 0.6667, 0.2201], ["Ga", 0.8333, 0.1667, 0.2201], ["N", 0.1667, 0.6667, 0.2337], ["N", 0.3333, 1.0, 0.2337], ["N", 0.1667, 0.1667, 0.2337], ["N", 0.3333, 0.5, 0.2337], ["N", 0.5, 0.8333, 0.2337], ["N", 0.5, 0.3333, 0.2337], ["N", 0.6667, 0.6667, 0.2337], ["N", 0.8333, 1.0, 0.2337], ["N", 0.6667, 0.1667, 0.2337], ["N", 0.8333, 0.5, 0.2337], ["N", 0.0, 0.8333, 0.2337], ["N", 1.0, 0.3333, 0.2337], ["H", 0.3333, 1.0, 0.2553], ["H", 0.1667, 0.1667, 0.2553], ["H", 0.3333, 0.5, 0.2553], ["H", 0.5, 0.8333, 0.2553], ["H", 0.6667, 0.6667, 0.2553], ["H", 0.6667, 0.1667, 0.2553], ["H", 0.8333, 0.5, 0.2553], ["H", 0.0, 0.8333, 0.2553], ["H", 1.0, 0.3333, 0.2553], ["O", 0.6446, 0.2509, 0.8367], ["N", 0.0106, 0.5484, 0.9535], ["O", 0.9621, 0.0873, 0.8044], ["Si", 0.1151, 0.3184, 0.9215], ["O", 0.8474, 0.3727, 0.724], ["N", 0.1798, 0.2445, 0.6858], ["O", 0.4309, 0.6083, 0.9113], ["Si", 0.4834, 0.1971, 0.6534], ["N", 0.8591, 0.9835, 0.8574], ["Si", 0.7749, 0.4155, 0.841], ["O", 0.7675, 0.765, 0.8229], ["Si", 0.8575, 0.0874, 0.8293], ["Al", 0.6794, 0.6508, 0.9445], ["O", 0.8901, 0.8947, 0.9076], ["O", 0.5394, 0.9284, 0.7637], ["N", 0.3296, 0.1299, 0.6356], ["Al", 0.6219, 0.5909, 0.8265], ["N", 0.5651, 0.1368, 0.8884], ["O", 0.3556, 0.7281, 0.8731], ["Si", 0.8702, 0.7461, 0.8971], ["N", 0.3477, 0.712, 0.725], ["Si", 0.1893, 0.3779, 0.7016], ["Si", 0.2034, 0.7154, 0.6446], ["O", 0.1511, 0.9813, 0.6838], ["O", 0.8972, 0.7493, 0.8645], ["O", 0.705, 0.0249, 0.8133], ["Si", 0.0792, 0.5937, 0.8161], ["N", 0.6258, 0.7606, 0.6336], ["Si", 0.1107, 0.7599, 0.7609], ["Si", 0.8309, 0.566, 0.7871], ["N", 0.0887, 0.4554, 0.6989], ["O", 0.4617, 0.9619, 0.8432], ["O", 0.9418, 0.2389, 0.8434], ["N", 0.5089, 0.3311, 0.9126], ["O", 0.8522, 0.469, 0.6733], ["O", 0.7307, 0.5139, 0.8172], ["Si", 0.3974, 0.8628, 0.7449], ["Si", 0.2272, 0.0977, 0.8288], ["Al", 0.0989, 0.2831, 0.8601], ["Si", 0.4242, 0.616, 0.7358], ["Si", 0.4807, 0.1592, 0.9202], ["O", 0.6875, 0.8064, 0.9553], ["O", 0.6903, 0.4912, 0.7255], ["N", 0.1243, 0.8391, 0.961], ["O", 0.5835, 0.2263, 0.7387], ["Al", 0.0356, 0.833, 0.7149], ["N", 0.2698, 0.3514, 0.9377], ["Si", 0.4171, 0.335, 0.9421], ["Si", 0.3701, 0.4196, 0.8453], ["O", 0.0076, 0.3035, 0.9482], ["Si", 0.9862, 0.6947, 0.9479], ["N", 0.3731, 0.7683, 0.6326], ["N", 0.4318, 0.5059, 0.8144], ["O", 0.4276, 0.7434, 0.8183], ["N", 0.2594, 0.4513, 0.8641], ["O", 0.2291, 0.2444, 0.8405], ["Si", 0.894, 0.0357, 0.8925], ["Si", 0.1823, 0.6435, 0.7088], ["Al", 0.1814, 0.078, 0.7613], ["O", 0.968, 0.7042, 0.9145], ["N", 0.416, 0.2075, 0.9602], ["O", 0.0546, 0.1229, 0.7524], ["O", 0.608, 0.9375, 0.6714], ["Si", 0.1681, 0.9832, 0.6469], ["N", 0.434, 0.1964, 0.6872], ["Si", 0.2599, 0.1599, 0.6968], ["N", 0.1585, 0.8346, 0.6341], ["Si", 0.919, 0.0758, 0.7706], ["N", 0.0119, 0.6557, 0.7882], ["O", 0.4134, 0.9786, 0.7219], ["O", 0.5966, 0.1385, 0.9386], ["Si", 0.7287, 0.6502, 0.7345], ["O", 0.3247, 0.0178, 0.9192], ["Si", 0.5139, 0.7926, 0.6535], ["O", 0.7108, 0.0289, 0.9714], ["O", 0.7764, 0.6537, 0.768], ["Si", 0.3721, 0.5321, 0.9421], ["Si", 0.2788, 0.8936, 0.9421], ["Si", 0.9023, 0.377, 0.6927], ["O", 0.045, 0.0023, 0.633], ["O", 0.8017, 0.3213, 0.9725], ["O", 0.2493, 0.1039, 0.7952], ["O", 0.7437, 0.4515, 0.8737], ["O", 0.7906, 0.104, 0.6316], ["O", 0.1844, 0.5357, 0.8033], ["Si", 0.1776, 0.6024, 0.9378], ["Si", 0.559, 0.6041, 0.6523], ["O", 0.1955, 0.738, 0.8332], ["Si", 0.5117, 0.1201, 0.8535], ["O", 0.7761, 0.9178, 0.7689], ["O", 0.5867, 0.6604, 0.7304], ["O", 0.3942, 0.9106, 0.9649], ["O", 0.0735, 0.9603, 0.836], ["Si", 0.9011, 0.3671, 0.945], ["N", 0.9381, 0.4799, 0.833], ["N", 0.0451, 0.1952, 0.8956], ["O", 0.2376, 0.7533, 0.9234], ["O", 0.2086, 0.7178, 0.6784], ["O", 0.9408, 0.0205, 0.9601], ["O", 0.8257, 0.3136, 0.9148], ["O", 0.6569, 0.5596, 0.6705], ["N", 0.508, 0.513, 0.9578], ["O", 0.6269, 0.3505, 0.6381], ["O", 0.3646, 0.1222, 0.8471], ["Si", 0.7007, 0.0957, 0.6587], ["O", 0.8304, 0.656, 0.9618], ["O", 0.7699, 0.4143, 0.7724], ["O", 0.8101, 0.2167, 0.6803], ["N", 0.16, 0.4919, 0.911], ["O", 0.0833, 0.8925, 0.7524], ["O", 0.8567, 0.7649, 0.7153], ["O", 0.8359, 0.6148, 0.6309], ["O", 0.5669, 0.1116, 0.6474], ["Si", 0.3038, 0.5784, 0.8877], ["O", 0.2762, 0.8298, 0.7685], ["Si", 0.3576, 0.7957, 0.842], ["Si", 0.7493, 0.5029, 0.6546], ["Si", 0.6889, 0.9975, 0.7785], ["Si", 0.442, 0.1381, 0.7212], ["O", 0.468, 0.6503, 0.6732], ["N", 0.7676, 0.0392, 0.9147], ["Si", 0.6101, 0.4532, 0.8874], ["Si", 0.722, 0.3773, 0.7401], ["O", 0.8199, 0.1489, 0.7662], ["O", 0.3188, 0.4612, 0.7227], ["Si", 0.6929, 0.1483, 0.9112], ["O", 0.4628, 0.4737, 0.6318], ["O", 0.4077, 0.6205, 0.7693], ["N", 0.297, 0.1429, 0.7311], ["O", 0.7063, 0.6189, 0.9077], ["N", 0.5314, 0.4811, 0.8602], ["Si", 0.9019, 0.8661, 0.8422], ["N", 0.0853, 0.7003, 0.7261], ["Si", 0.7858, 0.9791, 0.9481], ["O", 0.0962, 0.5582, 0.6319], ["N", 0.2919, 0.5996, 0.9616], ["Si", 0.3541, 0.5944, 0.8015]]}, "definitions": "The barrier for holes is the channel's valence edge less the insulator's, and that for electrons is the insulator's conduction edge less the channel's. By our own rule, the glass's valence edge passes over one filled level for every 20 anions, which in oxides usually puts it 0.2 to 0.7 eV under the highest, and with nitrogen can put it further. Its conduction edge passes over up to as many empty levels that are spread over fewer than ten atoms.", "run_times": ["r²SCAN and HSE06 on the channel's crystal (4 atoms): 11 s on 16 vCPUs (Intel Xeon).", "melt, quench and vibrations of the glass with PET-MAD, 6 runs (121 atoms): 1,968 to 2,342 s each on 4 vCPUs (AMD EPYC).", "r²SCAN relaxation of the glass in the DFT code, 6 runs (121 atoms): 79 to 375 s each on 16 vCPUs (AMD EPYC, Intel Xeon).", "levels of the glass in the DFT code, once with HSE06 and twice with dielectric-dependent PBE0, 6 runs (121 atoms): 205 to 461 s each on 16 vCPUs (AMD EPYC, Intel Xeon).", "melt and quench of the insulator on the channel with PET-MAD, 10 runs (305 atoms): 994 to 2,190 s each on 16 vCPUs (AMD EPYC, Intel Xeon).", "r²SCAN relaxation of the stack in the DFT code, 10 runs (395 atoms): 376 to 1,124 s each on 16 vCPUs (AMD EPYC, Intel Xeon)."]}